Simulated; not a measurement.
{"material": "amorphous Al₆₁Mg₃₁Si₈ oxide", "nominal_atomic_percent": {"Al": 25.58, "Mg": 13.0, "O": 58.07, "Si": 3.35}, "how_its_cells_were_made": "The learned potential PET-MAD-S 1.6 cooled 6 melts of about 101 atoms (starting temperature 2900 to 3700 K) at 63 to 82 K/ps, with its pressure corrected to DFT's, to 45% of their starting temperature, and then to 300 K in a few ps. VASP, in r²SCAN+rVV10 without spin, then relaxed each glass's atoms and volume at 0 K. Springs kept the hot anions from pairing. So fast a quench leaves more disorder than a real glass has, and the composition may really crystallise or unmix.", "cell": "Number 5 of 6. One cell's values scatter about the glass's.", "atoms_in_the_cell": {"Al": 26, "Mg": 13, "O": 60, "Si": 4}, "structure": {"method": "A learned potential's quench, last relaxed in r²SCAN+rVV10 by our DFT code.", "cubic_cell_side_angstrom": 10.576, "positions_angstrom": {"Al": [[6.67, 4.4, 6.25], [1.68, 10.04, 0.51], [2.6, 4.87, 7.1], [8.49, 2.12, 6.58], [2.22, 6.75, 9.27], [4.44, 9.05, 9.85], [1.09, 10.29, 7.94], [10.4, 2.59, 8.59], [8.68, 1.75, 3.6], [6.67, 7.76, 1.1], [7.82, 6.86, 6.19], [1.31, 2.48, 0.74], [1.7, 8.52, 3.3], [10.42, 5.45, 10.28], [9.42, 9.44, 2.17], [10.01, 7.2, 4.09], [7.47, 5.52, 9.22], [6.28, 1.98, 1.89], [4.0, 1.45, 10.56], [3.76, 7.53, 1.97], [10.26, 5.21, 7.72], [3.33, 10.11, 5.64], [0.17, 7.86, 6.64], [3.11, 7.85, 7.09], [10.18, 4.37, 2.44], [8.71, 3.18, 0.57]], "Mg": [[6.87, 2.39, 8.94], [9.03, 0.52, 10.31], [9.73, 4.38, 5.38], [6.33, 5.74, 3.88], [1.97, 5.98, 4.83], [2.62, 4.98, 2.36], [3.32, 0.83, 2.85], [10.21, 8.34, 9.94], [7.91, 9.73, 4.56], [8.58, 10.11, 7.44], [3.5, 1.77, 7.67], [5.91, 1.07, 5.19], [4.12, 4.04, 9.63]], "O": [[9.17, 0.09, 3.36], [1.0, 6.74, 10.53], [3.46, 3.41, 6.55], [7.0, 5.61, 7.51], [2.33, 9.53, 6.96], [2.56, 9.96, 4.05], [10.31, 9.94, 0.78], [5.94, 9.49, 9.1], [4.06, 5.73, 1.32], [0.98, 4.86, 6.41], [1.83, 0.98, 1.47], [8.55, 9.4, 9.39], [9.39, 4.93, 0.99], [4.89, 2.21, 9.18], [8.64, 7.93, 4.82], [6.85, 2.8, 6.9], [10.34, 5.47, 3.78], [7.12, 7.26, 9.95], [10.32, 9.47, 7.11], [10.55, 8.25, 2.79], [1.15, 3.89, 1.78], [2.85, 2.82, 10.53], [2.41, 6.86, 3.06], [9.6, 6.47, 6.58], [1.22, 1.49, 8.06], [3.25, 6.28, 6.31], [7.98, 3.86, 9.68], [4.97, 8.23, 0.77], [4.15, 2.06, 4.18], [5.76, 5.07, 10.06], [7.55, 1.74, 0.56], [6.26, 7.1, 5.33], [3.4, 10.45, 10.09], [2.48, 8.86, 1.62], [2.85, 4.36, 4.14], [3.58, 7.85, 8.87], [1.14, 9.49, 9.47], [4.17, 8.55, 5.79], [4.34, 0.69, 6.38], [2.91, 5.2, 8.79], [1.31, 7.21, 7.82], [9.49, 3.6, 7.29], [7.85, 5.14, 5.13], [4.8, 1.15, 1.5], [6.63, 6.13, 1.86], [7.58, 8.27, 7.38], [5.98, 9.71, 4.43], [4.91, 7.56, 3.32], [10.26, 2.25, 10.47], [9.17, 2.93, 2.36], [0.91, 7.7, 5.03], [8.91, 1.39, 8.31], [0.45, 4.27, 9.11], [7.82, 0.53, 5.98], [5.36, 4.32, 5.02], [7.9, 8.73, 1.75], [9.3, 2.52, 5.02], [5.8, 3.7, 1.79], [9.31, 6.17, 9.1], [6.93, 1.7, 3.48]], "Si": [[7.23, 8.55, 8.93], [3.95, 3.47, 4.92], [5.59, 5.12, 1.09], [5.35, 8.26, 4.71]]}}, "density": {"method": "The volume that VASP's r²SCAN+rVV10 gave after the learned potential's quench.", "known_error": "It was 4% from the measured density (root mean square) in 45 oxide glasses and dense films.", "g_per_cm3": 2.93}, "thermal_conductivity": {"method": "Calculated by the harmonic theory of Allen and Feldman, in r²SCAN+rVV10 without spin, by our plane-wave PAW DFT code. That relaxed the cell's atoms again at its volume, to 0.003 eV/Å, and found its force constants by perturbation theory, at 500 eV and Γ. They were interpolated to 4×4×4 wavevectors, with the long-ranged forces of the Born charges. A mode's diffusivity sums its couplings to the others by the heat flux, and we gave that sum's delta function a Gaussian's standard deviation of 1.4 meV, which is four spacings of the lower half of the modes. The modes have Bose–Einstein statistics, and the structure is frozen at every temperature. Anharmonicity, the long free paths of sound waves, any electrons' heat and a film's interfaces are left out.", "known_error": "It usually reads low, and it failed its check on films. For about 55 bulk oxide glasses at room temperature, it gave a median 0.8 of the measured value, and 0.65 to 1.1 for eight in ten. About a quarter of those were measured as diffusivities, which we multiplied by our own heat capacities. For 19 oxide and nitride films the median was 0.8 too, but that range was 0.5 to 1.6, and it predicted the changes between one laboratory's films no better than assuming none. In–Zn and In–Ga–Zn oxides read 0.45 to 0.75, and no oxide of Hf or Zr could be checked. Other temperatures are nearly unchecked, and the cold values can be much lower still, as Si₃N₄'s was at 100 K.", "at_300_k_w_per_m_k": 1.32, "along_x_y_and_z_at_300_k_w_per_m_k": [1.25, 1.41, 1.31], "by_temperature_w_per_m_k": {"100 K": 0.543, "150 K": 0.84, "200 K": 1.06, "250 K": 1.21, "300 K": 1.32, "400 K": 1.47, "500 K": 1.55, "600 K": 1.59}}, "dielectric_response": {"method": "Perturbation theory in r²SCAN+rVV10 by our DFT code, on a shifted 2×2×2 mesh, with the ions' part from the harmonic modes at Γ. One soft mode can dominate that part in a cell.", "known_error": "These weren't themselves checked against measurements. In 356 oxide cells both constants were a median 2% above those of a method in VASP, whose static constant erred by about 25% against measured oxides. That one was 1.6 to 1.8 times too high for five of nine films with much La or Zr, and only 0.4 to 0.6 of the four highest measured constants, those of Nb₂O₅, SrTa₂O₆, LaLuO₃ and a bismuth borate.", "electronic_dielectric_constant": 2.69, "static_dielectric_constant": 7.7, "mean_born_charges_e": {"Al": 2.66, "Mg": 2.02, "O": -1.79, "Si": 3.02}}, "run_times": ["r²SCAN+rVV10 relaxation, perturbation theory with a field and Allen–Feldman sums in our DFT code (103 atoms): 437 s on 16 vCPUs (AMD EPYC)."]}